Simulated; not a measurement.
{"formula": "LiMnO(AsO4)", "space_group": "P-1", "property": "lattice thermal conductivity", "of": {"temperature_K": 300}, "method": {"name": "the phonons' Boltzmann equation with three-phonon, four-phonon and isotope scattering but none by spins, and wave-like tunnelling between branches, on forces from r²SCAN+U", "program": "The DFT code, phono3py 4.13 and FourPhonon 1.3, with our own scripts for the force constants", "known_error": "In our test of r²SCAN near 300 K on 44 crystals that are bonded in three dimensions, it lay typically 13% above single crystals' measured values and 50% above polycrystals', and one in ten was off by a factor of 2. None of those was a metal or a magnet, or held hydrogen."}, "notes": ["The crystal is taken as perfectly ordered, and any mixing of its elements on one kind of site, as in a solid solution, would usually lower the conductivity, and greatly if their masses differ widely.", "The conductivity is a mean over directions, for the perfect lattice as it is at 0 K, whether or not that survives to this temperature.", "The force constants were fitted to the forces in 70 randomly displaced supercells, with Born charges found by perturbation theory with PBEsol+U, on the crystal as relaxed in that, with a U of 3.9 eV on Mn.", "The forces are those of the antiferromagnetic state that was calculated, at 0 K. Heat that the spins carry is left out, and so is their scattering of phonons. That scattering would lower the lattice's part, above all where the spins are disordered. In our test at 300 K, MnF₂, MnO and MnTe, and NiO and Fe₂O₃ with a U, came out at 0.7 to 1.4 times their measured conductivities, but Cr₂O₃ at 3.4 times.", "The strongest bonds set the cubic forces' share, which says little of a loosely held atom.", "The carriers' medians are weighted by the heat that each mode carries, and that of the free path needn't be the product of the other two. These medians follow whichever modes still carry the heat, so more scattering can raise them.", "Branches are counted from the lowest at each wavevector.", "The phonons' mesh has 441 wavevectors, and a listed mode's share of the heat is that of all its equivalent wavevectors together. The modes nearest Γ also stand for the longer waves that the mesh misses, so their shares, and those of the lowest frequencies, depend on the mesh.", "Tunnelling between branches is in the conductivity, and is left out of the shares of the heat and of the medians.", "An element's sites are numbered in the order in which the structure lists them.", "The heat capacity and the diffusivity too are the vibrations' alone.", "Wavevectors q are in the reciprocal axes of the conventional cell.", "The remaining notes are on the crystal's structure and ground state.", "In our tests on oxides, the gap in r²SCAN with a U missed measured ones by 0.5 eV on average, and was about as often too wide as too narrow.", "r²SCAN+U can choose the wrong magnetic order, or give one to a crystal that really has none."], "values": {"conductivity_W_per_m_K": 6.8, "conductivity_by_axis_W_per_m_K": {"a": 6.3, "b": 7.1, "c": 7.6}, "principal_conductivities_W_per_m_K": [4.7, 7.7, 8.1], "isotopically_pure_conductivity_W_per_m_K": 6.8, "conductivity_in_100_nm_grains_W_per_m_K": 5.0, "conductivity_by_axis_within_one_100_nm_grain_W_per_m_K": {"a": 4.9, "b": 5.0, "c": 5.3}, "frequency_below_which_heat_is_carried_in_100_nm_grains_cm-1": {"50%": 102, "90%": 351}, "percent_of_heat_by_the_lowest_three_branches_in_100_nm_grains": 68, "lattice_thermal_diffusivity_mm2_per_s": 2.4, "isochoric_heat_capacity_MJ_per_m3_K": 2.84, "heat_carriers": {"median_free_path_nm": 27, "median_speed_km_per_s": 3.8, "median_lifetime_ps": 6.6, "percent_of_heat_capacity_that_carries_half_the_heat": 0.92}, "frequency_below_which_heat_is_carried_cm-1": {"50%": 84, "90%": 274}, "percent_of_heat_by_frequency_cm-1": {"0 to 50": 15, "50 to 100": 45, "100 to 150": 21, "150 to 200": 6, "200 to 250": 2, "250 to 300": 1, "300 to 350": 2, "350 to 400": 1, "400 to 450": 1, "450 to 500": 1, "over 500": 5}, "percent_of_heat_by_branch": {"1": 24, "2": 31, "3": 22, "4": 5, "5": 2, "6": 2, "7 to 48": 14}, "modes_that_carry_the_most_heat": [{"branch": 3, "at": "q = (0, 0, 1/7)", "equivalent_wavevectors": 2, "frequency_cm-1": 57, "speed_km_per_s": 7.3, "lifetime_ps": 26, "percent_of_heat": 3.9}, {"branch": 3, "at": "q = (0, 1/7, −1/7)", "equivalent_wavevectors": 2, "frequency_cm-1": 68, "speed_km_per_s": 6.5, "lifetime_ps": 22, "percent_of_heat": 3.4}, {"branch": 1, "at": "q = (1/9, −1/7, 0)", "equivalent_wavevectors": 2, "frequency_cm-1": 39, "speed_km_per_s": 3.8, "lifetime_ps": 59, "percent_of_heat": 3.0}, {"branch": 1, "at": "q = (0, 0, 1/7)", "equivalent_wavevectors": 2, "frequency_cm-1": 30, "speed_km_per_s": 4.1, "lifetime_ps": 52, "percent_of_heat": 2.5}, {"branch": 3, "at": "q = (1/9, 0, −1/7)", "equivalent_wavevectors": 2, "frequency_cm-1": 57, "speed_km_per_s": 6.5, "lifetime_ps": 19, "percent_of_heat": 2.4}, {"branch": 2, "at": "q = (1/9, −1/7, 0)", "equivalent_wavevectors": 2, "frequency_cm-1": 44, "speed_km_per_s": 4.2, "lifetime_ps": 25, "percent_of_heat": 1.6}, {"branch": 3, "at": "q = (1/9, −1/7, 0)", "equivalent_wavevectors": 2, "frequency_cm-1": 75, "speed_km_per_s": 6.8, "lifetime_ps": 9.0, "percent_of_heat": 1.5}, {"branch": 2, "at": "q = (0, 1/7, −1/7)", "equivalent_wavevectors": 2, "frequency_cm-1": 48, "speed_km_per_s": 4.6, "lifetime_ps": 19, "percent_of_heat": 1.4}], "heat_capacity_weighted_anharmonic_linewidth_percent_of_frequency": 2.5, "cubic_forces_at_classical_thermal_displacements_percent_of_harmonic": 15, "four_phonon_percent_of_heat_carrying_phonons_scattering": 11, "tunnelling_percent_of_conductivity": 8}, "structure": {"cell": {"a": 5.147, "b": 5.362, "c": 6.858, "alpha": 105.13, "beta": 102.8, "gamma": 106.8}, "sites": [["Li", "2i", 0.3355, 0.7257, 0.2915], ["Mn", "1a", 0, 0, 0], ["Mn", "1b", 0, 0, 0.5], ["As", "2i", 0.3095, 0.6741, 0.7584], ["O", "2i", 0.0319, 0.6512, 0.8552], ["O", "2i", 0.0962, 0.9435, 0.2541], ["O", "2i", 0.2946, 0.8593, 0.5908], ["O", "2i", 0.3008, 0.3617, 0.6143], ["O", "2i", 0.3867, 0.2022, 0.0329]], "relaxed_in": "r²SCAN+U (U = 1.7 eV on Mn)", "starting_structure": "a calculated one from the Materials Project"}, "ground_state": {"method": "r²SCAN+U", "program": "dft", "energy_above_hull_meV_per_atom": 30, "magnetic_order": "antiferromagnetic"}, "notes_on_the_results": {"notes": ["The direction of the lowest principal value lies 33° from the normal to b and c.", "The conductivity would be 14% higher without four-phonon scattering, and 1% lower in the relaxation-time approximation.", "Our own correction for the longest sound waves, which phono3py's mesh samples poorly, gives 14% of the conductivity.", "The grains' walls are taken to scatter every phonon. The conductivity in grains includes 0.54 W/(m K) of tunnelling, which was calculated again with the walls' scattering added to the modes' widths. The values by axis within one grain include tunnelling.", "Tunnelling isn't calculated again for the mean values without four-phonon scattering and with one isotope of each element, but is held at 0.54 W/(m K).", "By the fitted force constants, the lowest optical mode at Γ is 102 cm⁻¹, with 80% of its kinetic energy on O (38% on O4 and 26% on O3) and 18% on As; and the lowest mode of the waves that double the cell, at q = (0, 1/2, 0), is 83 cm⁻¹, moving the atoms mostly along a, with 38% of its kinetic energy on As, 37% on O (17% on O5 and 11% on O1) and 22% on Mn (18% on Mn1). A mode can be low because its atoms are heavy, so these shares needn't show which atom is held most loosely.", "A separate calculation of its harmonic spectrum, by frozen waves, found no imaginary mode at its own wavevectors."]}, "run_times": {"this_property": ["Drawing of randomly displaced supercells: 4 s on 4 vCPUs (AMD EPYC).", "r²SCAN+U single point, 74 runs (spin-polarised): from 30 s (96 atoms, 8 k-points) to 2.5 min (160 atoms, 12 k-points) on 16 vCPUs (AMD EPYC), summing to 87 min.", "PBEsol+U single point, 2 runs (32 atoms, spin-polarised): 9 s (30 k-points) and 22 s (120 k-points) on 16 vCPUs (AMD EPYC).", "PBEsol+U relaxation (32 atoms, 30 k-points, spin-polarised, 6 steps): 17 s on 16 vCPUs (AMD EPYC).", "PBEsol+U single point with band energies, 3 runs (32 atoms, 120 k-points, spin-polarised): from 21 s (bands at 15 k-points) to 47 s (bands at 66 k-points) on 16 vCPUs (AMD EPYC), summing to 1.9 min.", "PBEsol+U DFPT permittivity and Born charges with their ground state (32 atoms, 72 k-points, further k-points of its own for the field's response, spin-polarised): 2.6 min on 16 vCPUs (AMD EPYC).", "phono3py and FourPhonon, phonon Boltzmann transport with three-phonon scattering and randomly sampled four-phonon processes, after a fit of force constants to given forces (16 atoms, 441 three-phonon q-points): 12 min on 16 vCPUs (AMD EPYC).", "Together these used 28 vCPU-hours."]}}